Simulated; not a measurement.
{"formula": "La2NiSb", "space_group": "Pnma", "property": "magnetic ground state among collinear orders", "method": {"name": "r²SCAN+rVV10", "program": "dft", "known_error": "On metals with no moment on V to Ni or in an f shell in our tests, it told rightly whether a magnet has a net moment or is an antiferromagnet in 4 of 7, gave moments to 7 of 18 that have no magnetic order, and made weak magnets' moments several times too large. Its competing phases and elements may have used one too. Put on one zero, their energies agreed within 0.13 meV per atom in nine of ten, but about one magnetic run in fifty ended in another state."}, "notes": ["The moments are spins alone, and a site's is that within a sphere whose radius is about 0.4 of its atom's shortest bond.", "A label such as La2 counts that element's sites, in the structure's order.", "The values leave out spin–orbit coupling."], "caution": "Some of these results are doubtful; see the notes after them.", "structure": {"cell": {"a": 8.237, "b": 4.566, "c": 11.732}, "sites": [["La", "4c", 0.0377, 0.25, 0.1996], ["La", "4c", 0.2813, 0.25, 0.9504], ["Ni", "4c", 0.4366, 0.25, 0.5197], ["Sb", "4c", 0.1719, 0.25, 0.6572]], "relaxed_in": "r²SCAN+rVV10", "starting_structure": "a calculated one from the Open Quantum Materials Database"}, "values": {"magnetic_order": "antiferromagnetic", "kind_of_order_is_decided_in_this_method": true, "net_moment_μB_per_formula_unit": 0.0, "site_moments_μB": {"La2": [0.06, -0.06]}, "list_of_orders": [{"order": "the ground state's order", "energy_meV_per_magnetic_atom": -19.8}, {"order": "parallel spins", "energy_meV_per_magnetic_atom": 0}, {"order": "no moments", "energy_meV_per_magnetic_atom": 19.1}]}, "ground_state": {"method": "r²SCAN+rVV10", "program": "dft", "energy_above_hull_meV_per_atom": 0}, "notes_on_the_results": {"notes": ["By their coarse meshes of k-points, the list's energies can be several meV off.", "Spins are opposed in all of the La2–La2 pairs at 4.42 Å and in none at 4.57 Å. The spins form alternating (100) layers, 4.1 Å apart. Only some starts reach its moments, and DFT often gives such a metal moments that the real one lacks, so this one's may not be real.", "This is the lowest state found from seven collinear starts. The list's distances and energies, per magnetic atom, are from rougher runs with fewer k-points, on the structure relaxed from parallel spins. With the two compared states relaxed and with the full k-points, this state lies 22 meV per magnetic atom below parallel spins. The atoms that count as magnetic here are half of the La."]}}